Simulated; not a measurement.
{"formula": "AgTiO(AsO4)", "space_group": "C2/c", "property": "effective masses", "method": {"name": "r²SCAN without spin–orbit coupling or phonons, as the bare bands' conductivity masses, averaged over each edge's carriers at 300 K", "program": "The DFT code and BoltzTraP2 26.3.1"}, "notes": ["A carrier's mass is the harmonic mean over directions.", "The distance to the next band is the least at one k-point, among the states within 0.1 eV of the edge.", "Coordinates of k are in the reciprocal axes of the conventional cell.", "The remaining notes are on the crystal's structure and ground state.", "r²SCAN puts Cu's and Ag's filled d levels too high, so such a compound's gap is typically 0.8 to 1.5 eV too narrow, and can close."], "caution": "Some of these results are doubtful; see the notes after them.", "values": {"electron_mass_mₑ": 1.5, "electron_masses_by_direction_mₑ": {"at 6° from c": 0.74, "along b": 2.2, "at 6° from the normal to the bc plane": 3.6}, "electron_density_of_states_mass_mₑ": 1.6, "effective_density_of_conduction_states_at_300_K_per_cm3": 5e+19, "conduction_bottom_at": "Γ", "distance_to_the_next_conduction_band_eV": 0.24, "hole_mass_mₑ": 5.5, "hole_masses_by_direction_mₑ": {"at 6° from the normal to the ab plane": 3.5, "at 6° from a": 5.8, "along b": 10}, "hole_density_of_states_mass_mₑ": 9.2, "effective_density_of_valence_states_at_300_K_per_cm3": 7e+20, "valence_top_at": "near k = (0, 0.5, 0)", "distance_to_the_next_valence_band_eV": 0.11}, "structure": {"cell": {"a": 6.789, "b": 8.902, "c": 7.179, "beta": 114.47}, "sites": [["Ag", "4e", 0, 0.3252, 0.25], ["Ti", "4a", 0, 0, 0], ["As", "4e", 0, 0.6833, 0.25], ["O", "4e", 0, 0.0583, 0.25], ["O", "8f", 0.0988, 0.2092, 0.6133], ["O", "8f", 0.1924, 0.431, 0.914]], "relaxed_in": "r²SCAN", "starting_structure": "a calculated one from the Alexandria database"}, "ground_state": {"method": "r²SCAN", "program": "dft", "energy_above_hull_meV_per_atom": 4, "magnetic_order": "none"}, "notes_on_the_results": {"notes": ["HSE06 puts the valence top at Γ, so the holes' masses may differ from these.", "The gap of these bands, 1.80 eV, is well under HSE06's with spin–orbit coupling, 3.03, so their edges may be other states than the real ones, or have other shapes."], "on_the_method": {"known_error": "We have no test on bands as narrow as its holes', whose masses depend strongly on the functional, and whose real carriers often hop as small polarons."}}, "run_times": {"this_property": ["r²SCAN single point with band energies, 5 runs (16 atoms, 48 k-points): from 8 s (bands at 86 k-points) to 17 s (bands at 320 k-points) on 16 vCPUs (AMD EPYC), summing to 68 s.", "r²SCAN single point with band energies (16 atoms, 48 k-points, bands at 1 k-point): 9 s on 4 vCPUs (AMD EPYC).", "BoltzTraP2, band interpolation and Boltzmann transport (16 atoms, 8 bands, 603 irreducible k-points): 14 s on 4 vCPUs (AMD EPYC).", "Together these used 20 vCPU-minutes."]}}